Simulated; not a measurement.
{"formula": "PbBiO(AsO4)", "space_group": "C2/m", "property": "band gap", "method": {"name": "HSE06, without phonons or spin–orbit coupling, but for the values that name the coupling", "program": "dft", "known_error": "In our tests on 56 compounds of Tl, Pb or Bi, HSE06 without spin–orbit coupling missed the measured gap by 0.5 eV on average, and was usually too wide."}, "notes": ["HSE06's band edges were sought on its k-mesh, at points where the ground state's bands lie at or near their edges, and where its own levels pointed to a narrower gap. So a place that symmetry doesn't fix is usually taken from those bands, and is only rough.", "The change that spin–orbit coupling makes to the gap is from HSE06 made self-consistent with it.", "In our tests on 16 gaps under 4 eV, HSE06 with the coupling was 0.2 eV narrower than measured on average, and it can be 1 eV narrower in an ionic crystal.", "Coordinates of k are in the reciprocal axes of the conventional cell.", "The remaining notes are on the crystal's structure and ground state.", "A real form can lie above another if it is made at high pressure or temperature. DFT can also misrank two forms, as r²SCAN puts rutile above anatase, and hcp Co above bcc."], "structure": {"cell": {"a": 13.301, "b": 5.531, "c": 7.086, "beta": 112.44}, "sites": [["Pb", "4i", 0.1618, 0, 0.1241], ["Bi", "4i", 0.486, 0, 0.746], ["As", "4i", 0.1623, 0, 0.6509], ["O", "4g", 0, 0.2651, 0], ["O", "4i", 0.0863, 0, 0.3991], ["O", "4i", 0.2972, 0, 0.697], ["O", "8j", 0.1401, 0.247, 0.7729]], "relaxed_in": "r²SCAN", "starting_structure": "a calculated one from the Materials Project"}, "values": {"band_gap_eV": 3.75, "gap_type": "indirect", "valence_top_at": "near k = (1, 0.27, −0.5)", "conduction_bottom_at": "zone-boundary point k = (1, 0, −0.5)", "least_direct_gap_eV": 3.79, "least_direct_gap_at": "zone-boundary point k = (1, 0, −0.5)", "band_gap_with_spin_orbit_eV": 3.53, "least_direct_gap_with_spin_orbit_eV": 3.56}, "ground_state": {"method": "r²SCAN", "program": "dft", "energy_above_hull_meV_per_atom": 14, "band_gap_eV": 2.99, "band_gap_with_spin_orbit_eV": 2.77, "magnetic_order": "none"}, "notes_on_the_results": {"notes": ["The remaining notes are on the crystal's structure and ground state.", "The crystal lies 14 meV per atom above another structure of this formula, one from OQMD in space group P-1."]}, "run_times": {"this_property": ["HSE06 single point with band energies, 2 runs (16 atoms): 16 s (16 k-points, bands at 3 k-points) and 29 s (48 k-points, bands at 4 k-points) on 16 vCPUs (AMD EPYC).", "HSE06+SOC single point with band energies (16 atoms, 16 k-points, bands at 3 k-points): 2.5 min on 16 vCPUs (AMD EPYC).", "Together these used 51 vCPU-minutes."]}}